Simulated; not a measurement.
{"formula": "Pb3Bi2S6", "space_group": "Cmcm", "property": "the bulk modulus, at the volume where the RPA's energy is least", "method": {"name": "the RPA on the bulk modulus, starting from the crystal as relaxed in r²SCAN+rVV10", "program": "VASP 6.6.1; our DFT code", "by_quantity": ["bulk modulus: RPA"], "in_general": "Exact exchange plus correlation in the random-phase approximation (RPA), on r²SCAN's orbitals (usually PBEsol's with Na), at five volumes, without vibrations. The ground state's method gives the curve's shape. Against measurements listed by Goldzak et al. (2022) and Levämäki et al. (2014), it missed on average by 2% for seven simple insulators, 4% for ten nonmagnetic transition metals and 7% for five soft metals. r²SCAN missed by 3, 8 and 6%. VASP gives the exchange and correlation energies, or our DFT code for a soft metal, and the other repeats them only in a separate check. Our own scripts choose the cells, combine and extrapolate the runs, and fit the curve.", "caveats": ["The error is judged from the energies' scatter and their changes with the settings, and from the error of the volume, on which a modulus depends steeply. It leaves out the RPA's own error.", "The real crystal has Pb and Bi mixed almost equally on two sites. This is an ordered model of it, with Bi on the one that it seems to prefer."]}, "notes": ["The error is judged from the energies' scatter and their changes with the settings, and from the error of the volume, on which a modulus depends steeply. It leaves out the RPA's own error. The calculations went as far as 16 k-points, with reduced cutoffs on the finest mesh."], "structure": {"cell": {"a": 4.088, "b": 13.392, "c": 20.708}, "sites": [["Pb", "4c", 0, 0.1831, 0.25], ["Bi", "8f", 0, 0.084, 0.6332], ["Pb", "8f", 0, 0.3567, 0.5468], ["S", "4a", 0, 0, 0], ["S", "4c", 0, 0.8298, 0.25], ["S", "8f", 0, 0.2736, 0.1051], ["S", "8f", 0, 0.4505, 0.6644]], "relaxed_in": "r²SCAN+rVV10", "starting_structure": "a guess, made by exchanging Pb and Bi on two sites of an entry of the Crystallography Open Database"}, "values": {"bulk_modulus_by_the_RPA_in_GPa": 52}, "notes_on_the_results": {"notes": ["VASP calculated the energy by the RPA, with exact exchange, on r²SCAN's orbitals, at 21.09, 23.31, 25.76, 28.47 and 31.47 Å³ per atom. The cell's shape changes as it does under a slight pressure in r²SCAN+rVV10. At each volume, r²SCAN+rVV10 relaxed the atoms.", "Bulk modulus by the RPA: 52 ± 4 GPa, at zero pressure and without vibrations. That is at 25.60 Å³ per atom, where its energy is least.", "From the same cells r²SCAN+rVV10 gives 52 GPa, at its own 25.76 Å³ per atom.", "At those volumes the RPA's energy lies 193, 39, 0, 41 and 132 meV per atom above the lowest of them, and r²SCAN+rVV10's figures are 214, 49, 0, 36 and 121.", "r²SCAN+rVV10's curve is scaled and tilted to fit the RPA's energies, which scatter about it by 0.9 meV per atom. The symmetry is kept, so nothing here tests whether the crystal is stable.", "The exact exchange has a correction for the frozen outer core of Bi and Pb, from separate runs with and without those shells in the valence."], "on_the_method": {"uncertainty_of_the_calculation": {"bulk modulus": "3.7 GPa"}}}, "run_times": {"this_calculation": ["Our DFT code, r²SCAN+rVV10 relaxation in a fixed cell, 8 runs (22 atoms, 96 k-points): from 43 s (3 steps) to 3.2 min (6 steps) on 16 vCPUs, summing to 16 min."]}}